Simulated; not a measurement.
{"formula": "Au2SnF8", "space_group": "P-1", "property": "dielectric response", "method": {"name": "r²SCAN perturbation theory for the field, and r²SCAN+rVV10 finite displacements for the vibrations, at 0 K", "program": "dft", "known_error": "In our tests against measurements, in r²SCAN, electronic permittivities under 5, in transition metals' compounds, were typically 10% off (4 crystals), and static ones under 20 were 4% off (85, mostly measured at room temperature)."}, "notes": ["The indices and the reflectance, at normal incidence, hold well below the gap and above the vibrations, and the polarisability is by Clausius and Mossotti's relation. A single permittivity is a mean over directions, and the single index and the reflectance follow from the mean electronic permittivity. The principal indices are listed lowest first, and the birefringence is their spread.", "Tensors have x along a and y in the plane of a and b, and a Born tensor is that of the atom at its site's listed position, with a row for each direction of the field. An element's sites are numbered in the structure's order.", "The listed frequencies are harmonic, at Γ and transverse, with each degenerate set given once. Stability away from Γ wasn't calculated.", "The values leave out spin–orbit coupling.", "The remaining notes are on the crystal's structure and ground state.", "In our tests on compounds of Rh, Ir, Pd, Pt or Au with oxygen or a halogen, the gap in r²SCAN+rVV10 was typically 30 to 50% narrower than HSE06's, which may itself be too wide.", "With spin–orbit coupling a gap in r²SCAN+rVV10 is usually too narrow, so it needn't be nearer the real one than the gap without."], "structure": {"cell": {"a": 5.031, "b": 5.659, "c": 6.012, "alpha": 93.97, "beta": 107.46, "gamma": 104.01}, "sites": [["Au", "2i", 0.244, 0.6529, 0.582], ["Sn", "1a", 0, 0, 0], ["F", "2i", 0.1958, 0.7604, 0.8882], ["F", "2i", 0.2004, 0.2379, 0.8541], ["F", "2i", 0.3128, 0.5629, 0.2979], ["F", "2i", 0.3355, 0.0833, 0.3023]], "relaxed_in": "r²SCAN+rVV10", "starting_structure": "a calculated one from the Alexandria database"}, "values": {"static_permittivity": 6.58, "electronic_permittivity": 3.27, "ionic_permittivity": 3.31, "refractive_index": 1.81, "principal_refractive_indices": [1.572, 1.766, 2.055], "birefringence": 0.484, "reflectance_below_the_gap": 0.083, "electronic_polarisability_Å3_per_formula_unit": 16.1, "static_permittivity_tensor": [[7.53, 0.6, 1.12], [0.6, 5.97, 2.18], [1.12, 2.18, 6.25]], "electronic_permittivity_tensor": [[3.67, 0.68, 0.13], [0.68, 3.08, 0.43], [0.13, 0.43, 3.06]], "born_charges_e": [{"site": "Au", "mean": 2.15, "tensor": [[2.57, 0.39, -0.65], [0.57, 1.6, 0.42], [-0.17, 0.54, 2.27]]}, {"site": "Sn", "mean": 4.32, "tensor": [[4.2, -0.35, 1.11], [-0.08, 4.01, 1.23], [-0.42, 0.78, 4.76]]}, {"site": "F1", "mean": -1.08, "tensor": [[-0.92, 0.35, 0.49], [0.6, -0.82, -0.67], [0.86, -0.58, -1.5]]}, {"site": "F2", "mean": -1.0, "tensor": [[-0.84, -0.11, -0.06], [-0.17, -1.12, 0.18], [0.08, 0.18, -1.04]]}, {"site": "F3", "mean": -0.75, "tensor": [[-1.13, 0.33, 0.7], [0.01, -0.38, 0.14], [0.24, -0.05, -0.75]]}, {"site": "F4", "mean": -1.48, "tensor": [[-1.79, -0.78, -1.03], [-0.97, -1.29, -0.68], [-0.8, -0.48, -1.37]]}], "infrared_active_frequencies_cm-1": [78, 103, 130, 147, 170, 191, 207, 225, 244, 309, 350, 477, 543, 605, 650], "permittivity_that_each_adds": [0.17, 0.18, 0.2, 0.19, 0.66, 0.5, 0.14, 0.1, 0.07, 0.2, 0.06, 0.52, 0.18, 0.09, 0.05], "other_optical_frequencies_cm-1": [68, 90, 126, 135, 145, 174, 198, 231, 288, 317, 328, 479, 529, 610, 613], "highest_polar_longitudinal_frequency_cm-1": 675}, "ground_state": {"method": "r²SCAN+rVV10", "program": "dft", "energy_above_hull_meV_per_atom": 23, "magnetic_order": "none"}, "notes_on_the_results": {"notes": ["Light that passes straight through the layers has indices of 1.741 and 2.014, which differ by 0.273.", "For a field straight across the layers the static permittivity is 3.95. Of the 3.31 that the ions add to the mean permittivity, 0.66 comes from the vibration at 170 cm⁻¹ (kinetic energy 82% F and 13% Sn), 0.52 from that at 477 cm⁻¹ (86% F and 14% Sn) and 0.50 from that at 191 cm⁻¹ (73% F and 26% Sn). The lowest vibration that adds 0.1 or more is at 78 cm⁻¹ (44% F, 39% Sn and 17% Au), and adds 0.17. The polar vibrations' mean frequency, weighted by what each adds and taken over inverse squares, is 170 cm⁻¹.", "The lowest optical vibration's kinetic energy is 58% F and 42% Au, and the highest one's 78% F and 22% Sn.", "The structure's symmetry forbids piezoelectricity."]}, "run_times": {"this_property": ["r²SCAN+rVV10 finite-difference Γ-point phonons with their ground state (11 atoms, 96 k-points): 92 s on 16 vCPUs (AMD EPYC).", "r²SCAN DFPT permittivity and Born charges with their ground state (11 atoms, 96 k-points, further k-points of its own for the field's response): 29 s on 16 vCPUs (AMD EPYC).", "Together these used 32 vCPU-minutes."]}}